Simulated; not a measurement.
{"formula": "K3Tl3NiF8", "space_group": "R-3m", "property": "magnetic ordering temperature, exchange couplings and magnons", "method": {"name": "r²SCAN+U (U = 2.4 eV on Ni) fit to collinear orders' energies, with a classical Monte Carlo", "program": "The DFT code and UppASD 6.0.2", "known_error": "On oxides and fluorides with a U it was mostly too low, and came within a quarter of the measured ordering temperature for 7 of 9 in our first test but only 1 of 11 in a second, where it gave 0.1 to 2 times the measured one, and it was far too high for a ferromagnetic iodide."}, "notes": ["These values belong to the calculated collinear order, which may well not be the real one, and another order would have others.", "The couplings are from the energies of collinear orders, with the relaxed crystal held. 6 runs were made, in cells of up to 30 atoms. The k-meshes have 18 to 25 points.", "The model leaves out anisotropy, which can hold a collinear order against a small gain.", "The Curie–Weiss temperature is much rougher than an ordering temperature, and can have the wrong sign where couplings compete.", "A coupling's neighbours are the number of such pairs that an atom of its first site has, on average.", "With the same couplings, quantum spins S would have mean-field and Curie–Weiss temperatures (S + 1)/S times as large as these classical ones.", "With a U the couplings and magnons may still be too strong. Classical spins order too low, which can hide that in the temperature.", "The values leave out spin–orbit coupling.", "The remaining notes are on the crystal's structure and ground state.", "In our tests on five chlorides and bromides, the gap in r²SCAN with a U was up to 1.5 eV too narrow. We have tested no fluoride, whose gap may be several eV too narrow.", "With spin–orbit coupling a gap in r²SCAN+U is usually too narrow, so it needn't be nearer the real one than the gap without.", "r²SCAN+U can choose the wrong magnetic order, or give one to a crystal that really has none."], "caution": "Some of these results are doubtful; see the notes after them.", "values": {"curie_temperature_K": null, "mean_field_temperature_K": null, "curie_weiss_temperature_K": -0.35, "model_keeps_the_order": false, "magnon_bandwidth_meV": null, "mean_spins_with_what_they_induce_μB": {"Ni": 2.0}, "chief_couplings": [{"pair": "Ni–Ni", "distance_Å": 7.41, "neighbours": 6, "J_meV": 0.0}, {"pair": "Ni–Ni", "distance_Å": 7.61, "neighbours": 6, "J_meV": -0.01}]}, "structure": {"cell": {"a": 7.41, "c": 18.863}, "sites": [["K", "9d", 0.5, 0, 0.5], ["Tl", "9e", 0.5, 0, 0], ["Ni", "3b", 0, 0, 0.5], ["F", "6c", 0, 0, 0.2436], ["F", "18h", 0.1313, 0.8687, 0.5621]], "relaxed_in": "r²SCAN+U (U = 2.4 eV on Ni)", "starting_structure": "a calculated one from the Alexandria database"}, "ground_state": {"method": "r²SCAN+U", "program": "dft", "energy_above_hull_meV_per_atom": 65, "magnetic_order": "ferromagnetic", "kind_of_order_is_decided_in_this_method": false}, "notes_on_the_results": {"notes": ["They are fitted to E = −Σ J e·e over pairs of unit vectors, so a positive J favours parallel spins. There are 2 couplings, out to 7.6 Å, which take in those of longer bonds. The fit misses the energies by 0.00 meV per spin, where those energies span 0.07 meV per spin. One of the orders lies 0.07 meV per spin below the calculated order.", "All of one atom's couplings add up to: Ni −0.09 meV.", "Cooled in UppASD, the model ends in another collinear order, 0.07 meV per spin below this order. In that state the Ni–Ni pairs at 7.61 Å that are parallel in this order have a mean cosine of −1.00.", "In a classical Monte Carlo (UppASD) the cooled state orders at 0.11 K, against 0.20 K in mean field. Since that state isn't the collinear order that was calculated, neither of its temperatures is given as a value.", "The remaining notes are on the crystal's structure and ground state.", "The magnetic order is undecided, since the lowest states are too close to rank with confidence. The spins lie 7.4 Å or more apart and hardly couple, so they would be paramagnetic at all but the lowest temperatures.", "The gap depends on the order: in r²SCAN+U and on the same k-points, another state, with opposed spins and no net moment, has a gap that is 0.13 eV wider."]}, "run_times": {"this_property": ["r²SCAN+U single point, 4 runs (30 atoms, 18 k-points, spin-polarised): 6 to 17 s each on 16 vCPUs, summing to 50 s.", "r²SCAN+U single point, 2 runs (30 atoms, 25 k-points, spin-polarised): 22 to 45 s each on 4 vCPUs (Intel Xeon).", "UppASD, classical Heisenberg Monte Carlo temperature scan with the model's ground state (1 spin and 6 couplings per cell, supercells of some thousands of spins): 17 s on 16 vCPUs (Intel Xeon).", "Together these used 22 vCPU-minutes."]}}